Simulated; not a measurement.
{"material": "amorphous Si₁₆Te₈₄", "nominal_atomic_percent": {"Si": 16.0, "Te": 84.0}, "how_its_cells_were_made": "A learned potential (a NEP) cooled 6 melts of about 100 atoms (starting temperature 1200 K) at 0.7 K/ps, under 0.3 GPa, and another, PET-MAD, annealed them. VASP, in r²SCAN+rVV10 without spin, then relaxed each glass's atoms and volume at 0 K. The melts were cooled under a load, which was chosen to bring six trial glasses near their measured densities. So fast a quench leaves more disorder than a real glass has, and the composition may really crystallise or unmix.", "cells": 6, "density": {"method": "The volume that VASP's r²SCAN+rVV10 gave after the learned potential's quench.", "known_error": "It was about 4% under the measured density in 32 chalcogenide glasses and films.", "g_per_cm3": 5.12}, "thermal_conductivity": {"method": "Calculated by the harmonic theory of Allen and Feldman, in r²SCAN+rVV10 without spin, by our plane-wave PAW DFT code. That relaxed each cell's atoms again at its volume, to 0.003 eV/Å, and found its force constants by perturbation theory, at 300 eV and Γ. They were interpolated to 4×4×4 wavevectors, with the long-ranged forces of the Born charges. Those forces are left out in cells 1, 2, 4, 5 and 6, and the levels there are smeared by 0.05 eV. A mode's diffusivity sums its couplings to the others by the heat flux, and we gave that sum's delta function a Gaussian's standard deviation of 0.27 to 0.28 meV, which is four spacings of the lower half of the modes. The modes have Bose–Einstein statistics, and the structure is frozen at every temperature. Anharmonicity, the long free paths of sound waves, any electrons' heat and a film's interfaces are left out.", "known_error": "It usually reads low, and it failed its check on changes. For about 35 chalcogenide glasses and films at room temperature, it gave a median of about 0.75 of the measured value, and 0.6 to 1.15 for eight in ten. Most bulk selenides read about 0.7, as did Ge₂Sb₂Te₅, the best-measured film, while one laboratory's films and two Te-rich glasses mostly read high. It followed the changes among bulk Ge–Ga–Se glasses, but among like tellurides it did worse than assuming none. Other temperatures are unchecked, and many such glasses soften or crystallise below 600 K.", "numerical_tests": "In tests on about ten chalcogenide cells, another k-point moved the value at 300 K by up to 4%, and the recommended 500 eV by about 1% at most. Leaving out the Born charges' forces lowered it by 2 to 6%. VASP's force constants, with our own sum, gave 7% more in one cell. Twice the atoms moved GeSe₂'s by −1 ± 3%.", "at_300_k_w_per_m_k": 0.123, "its_standard_error_over_the_cells": 0.002, "by_cell_at_300_k_w_per_m_k": {"1": 0.126, "2": 0.128, "3": 0.116, "4": 0.118, "5": 0.13, "6": 0.12}, "thermal_diffusivity_at_300_k_mm2_per_s": 0.113, "by_temperature_w_per_m_k": {"100 K": 0.116, "150 K": 0.12, "200 K": 0.122, "250 K": 0.123, "300 K": 0.123, "400 K": 0.124, "500 K": 0.124, "600 K": 0.124}, "notes_on_the_results": {"cautions": ["Cell 6: Its response to a field was very uneven, or off by over 10% by the program's estimate, so it was run again without the field."]}}, "minimum_thermal_conductivity": {"method": "Cahill and Pohl's formula, for comparison, with the speeds of sound from Voigt's averages of VASP's r²SCAN+rVV10 elastic constants. For those a learned potential proposed how the ions follow a strain.", "known_error": "It reads high. For about 35 chalcogenides, the value at 300 K was a median 1.3 times the measured one, and 1.1 to 2.1 for eight in ten. Such cells' Young's moduli average about 14% under the measured ones, so the speeds are probably a little low.", "longitudinal_and_transverse_speeds_km_per_s": [2.18, 1.19], "at_300_k_w_per_m_k": 0.23, "at_high_temperature_w_per_m_k": 0.23}, "thermodynamics": {"method": "Our harmonic sums over the same r²SCAN+rVV10 modes of our DFT code, at constant volume.", "known_error": "They weren't checked against measurements. They leave out anharmonicity, expansion, the glass transition and the configurational entropy.", "heat_capacity_j_per_g_k": {"100 K": 0.17, "150 K": 0.192, "200 K": 0.203, "250 K": 0.209, "300 K": 0.213, "400 K": 0.217, "500 K": 0.219, "600 K": 0.221}, "vibrational_entropy_at_300_k_j_per_k_and_mole_of_atoms": 47.1, "zero_point_energy_mev_per_atom": 23.0}, "vibrations": {"method": "Our sums over the same harmonic r²SCAN+rVV10 modes and Allen–Feldman diffusivities of our DFT code, with the cells pooled. A participation ratio is 1 where all atoms share a mode's energy equally.", "known_error": "They weren't checked against measurements. In four cells of various glasses, VASP's wavenumbers agreed within about 5 cm⁻¹ (root mean square). So small a cell describes the lowest band poorly, and overstates a localised mode's participation ratio.", "columns": ["per cent of the modes", "their mean diffusivity in mm²/s", "per cent of the conductivity at 300 K", "their mean participation ratio at Γ", "per cent of the infrared intensity at Γ, by the Born charges of cell 3"], "by_wavenumber_per_cm": {"0 to 50": [24.5, 0.258, 58.5, 0.43, 5.7], "50 to 100": [34.2, 0.111, 35.0, 0.38, 16.4], "100 to 150": [16.7, 0.028, 4.3, 0.15, 14.8], "150 to 200": [8.6, 0.012, 0.9, 0.08, 7.7], "200 to 250": [0.6, 0.0, 0.0, 0.04, 1.5], "250 to 300": [0.8, 0.0, 0.0, 0.02, 2.0], "300 to 350": [7.7, 0.012, 0.7, 0.05, 35.8], "350 to 400": [6.2, 0.013, 0.6, 0.05, 15.4], "400 to 450": [0.1, 0.0, 0.0, 0.02, 0.1], "450 to 500": [0.6, 0.0, 0.0, 0.02, 0.4]}}, "run_times": ["r²SCAN+rVV10 relaxation, perturbation theory and Allen–Feldman sums in our DFT code, 5 runs (100 atoms): 2,731 to 4,512 s each on 16 vCPUs (AMD EPYC, Intel Xeon).", "r²SCAN+rVV10 relaxation, perturbation theory with a field and Allen–Feldman sums in our DFT code, 2 runs (100 atoms): 3,261 to 4,551 s each on 16 vCPUs (AMD EPYC, Intel Xeon)."]}